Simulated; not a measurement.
{"formula": "USi3", "space_group": "Pm-3m", "property": "relaxed structure and ground state", "method": {"name": "HSEsol", "program": "dft", "in_general": "The crystal is relaxed with density functional theory in a plane-wave PAW code, using HSEsol, a hybrid of PBEsol with a quarter of exact exchange at short range, with spin. DFT starts from a learned potential's guess (PET-MAD or PET-OMat) where that lies near the starting structure, and from the starting structure too where the guess goes far. A few collinear magnetic orders are tried wherever a moment survives, and the relaxation keeps the starting symmetry unless such an order lowers it. All this is at 0 K, for perfectly ordered crystals, without zero-point energy, spin–orbit coupling, a Hubbard U or long-range dispersion forces. Here r²SCAN relaxes each crystal first and searches its magnetic orders. HSEsol then relaxes it again on a coarser k-mesh, and its energy is corrected to the usual mesh by the change that r²SCAN shows between the two. In HSE06, where we tested it, that leaves an error of about 2 meV per atom in an insulator, and up to 20 in a metal. Where both functionals give a crystal no moments and a gap of over 0.15 eV, and r²SCAN shows that the coarser mesh displaces its structure, that is corrected in the same way.", "caveats": ["Elemental U has several states of the f electrons in HSEsol, and we haven't checked that the lowest is found. So a formation energy is less sure than usual.", "The moments on uranium are the spins alone, without the orbital moment, which opposes the spin and is usually as large or larger. The real moments on uranium, and their order, may be quite different, and in many such metals they vanish.", "HSEsol keeps HSE06's screening length, which HSE06's authors chose partly by its agreement with 13 solids' measured band gaps."]}, "notes": ["The moments on uranium are the spins alone, without the orbital moment, which opposes the spin and is usually as large or larger. The real moments on uranium, and their order, may be quite different, and in many such metals they vanish.", "Uranium has no stable isotope, so this crystal is radioactive.", "HSEsol began from r²SCAN's result, and ran on a coarser k-mesh. Its energy is corrected to the usual mesh by the change that r²SCAN shows between the two, which in a metal leaves it uncertain by 5 to 20 meV per atom.", "Elemental U has several states of the f electrons in HSEsol, and we haven't checked that the lowest is found. So a formation energy is less sure than usual."], "structure": {"cell": {"a": 3.99}, "sites": [["U", "1a", 0, 0, 0], ["Si", "3c", 0, 0.5, 0.5]], "relaxed_in": "HSEsol", "starting_structure": "a measured one from the Crystallography Open Database", "before_relaxation": {"space_group": "Pm-3m", "cell": {"a": 4.036}, "sites": [["U", "1a", 0, 0, 0], ["Si", "3c", 0, 0.5, 0.5]]}}, "values": {"volume_Å3_per_atom": 15.88, "density_g_per_cm3": 8.42, "formation_energy_eV_per_atom": -0.438, "band_gap_eV": 0.0, "magnetic_order": "antiferromagnetic", "net_spin_moment_μB_per_formula_unit": 0.0, "largest_atomic_spin_moment_μB": 1.31}, "measured": ["Measured at an unlisted temperature: a = 4.036 Å (Fiz.-Khim. Splavov Tugoplavkikh Soedin. Toriem Uranom, page 123, 1972; COD 1539619). The relaxed volume is 3.4% smaller."], "notes_on_the_results": {"notes": ["Relaxed USi₃: space group Pm-3m, 4 atoms in the primitive cell, 15.88 Å³ per atom, 8.42 g/cm³", "Neighbours: U has 12 Si at 2.82 Å [cuboctahedron]. Si has 4 U at 2.82 Å and 8 Si at 2.82 Å [cuboctahedron]. The shortest U–U distance is 3.99 Å.", "Formation energy: −0.438 eV per atom, from α-U (space group Cmcm) and Si (space group Fd-3m).", "Magnetism: antiferromagnetic, with no net moment. Spins are opposed in 1/3 of the U–U pairs at 3.99 Å and in 2/3 at 5.64 Å. The spins form alternating (100) layers, 4.0 Å apart. The moments within atomic spheres, whose radii are about 0.4 of each atom's shortest bond and so grow with it, are U ±1.31 μB. This order is the lowest that a search in r²SCAN found from five collinear starts. In r²SCAN itself, the best order with opposed spins lies 34 meV per U below parallel spins.", "This order strains the crystal by up to 0.8%, which is averaged out in the structure above.", "r²SCAN had relaxed the crystal to 16.31 Å³ per atom.", "Band gap (HSEsol): none, so it is a metal."]}, "run_times": {"this_calculation": ["r²SCAN single point, 15 runs: from 3 s (4 atoms, 500 k-points, light settings) to 56 s (8 atoms, 720 k-points, spin-polarised) on 4 vCPUs, summing to 4.8 min.", "r²SCAN relaxation, 3 runs (4 atoms, 4 steps): from 26 s (3,456 k-points) to 38 s (686 k-points, spin-polarised) on 4 vCPUs (AMD EPYC), summing to 97 s.", "r²SCAN relaxation (8 atoms, 294 k-points, spin-polarised, 5 steps): 29 s on 16 vCPUs (AMD EPYC).", "HSEsol single point, 3 runs: from 17 s (4 atoms, 432 k-points) to 3.0 min (8 atoms, 216 k-points, spin-polarised) on 16 vCPUs (AMD EPYC), summing to 6.1 min.", "PBEsol+U single point, 4 runs (8 atoms, 18 k-points, spin-polarised): 5 to 9 s each on 4 vCPUs (Intel Xeon), summing to 31 s.", "PBEsol+U search for the lowest filling of the orbitals (8 atoms, 18 k-points, spin-polarised, light settings): 4 s on 4 vCPUs (Intel Xeon).", "HSEsol relaxation (8 atoms, 216 k-points, spin-polarised, 5 steps): 7.6 min on 16 vCPUs (AMD EPYC).", "Together these used 4.2 vCPU-hours."]}}